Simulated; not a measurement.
{"formula": "PtIrO4", "space_group": "Cmmm", "property": "a calculation that gave no result", "of": {"calculation": "magnetocrystalline anisotropy", "settings": {"functional": "r2SCAN", "self-consistent": false}}, "method": {"name": "magnetocrystalline anisotropy, for the crystal as relaxed in r²SCAN", "program": "dft"}, "notes": ["The remaining notes are on the crystal's structure and ground state.", "Without a U, r²SCAN can turn an insulating oxide or halide with moments into a metal.", "The magnetic orders were compared without spin–orbit coupling, which is strong on Ir, and can change which is lowest.", "r²SCAN can give a metal moments that are too large, or that the real one lacks, and can choose the wrong order."], "caution": "The crystal's structure or ground state is in some doubt; see the notes after the results.", "structure": {"cell": {"a": 6.379, "b": 6.394, "c": 3.179}, "sites": [["Pt", "2a", 0, 0, 0], ["Ir", "2c", 0.5, 0, 0.5], ["O", "4h", 0.1942, 0, 0.5], ["O", "4i", 0, 0.3106, 0]], "relaxed_in": "r²SCAN", "starting_structure": "a calculated one, made by putting other elements into a structure from the Materials Project or the Crystallography Open Database and relaxing it with the learned potential PET-OMat"}, "ground_state": {"method": "r²SCAN", "program": "dft", "energy_above_hull_meV_per_atom": 29, "magnetic_order": "antiferromagnetic", "kind_of_order_is_decided_in_this_method": false}, "notes_on_the_results": {"notes": ["The anisotropy is not settled, since the spins' response to spin–orbit coupling could not be solved.", "The remaining notes are on the crystal's structure and ground state.", "The magnetic order is undecided, since the lowest states are too close to rank with confidence.", "Spin–orbit coupling takes the ground state's density of states at the Fermi level from 0.32 to 0.40 per eV per atom."]}, "run_times": {"this_calculation": ["r²SCAN single point with force-theorem magnetic anisotropy, stopped by an error (12 atoms, 256 k-points, spin-polarised): 37 s on 16 vCPUs (Intel Xeon)."]}}